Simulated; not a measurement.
{"formula": "Ag4Au8Ga", "space_group": "Pmm2", "property": "optical response and colour of a metal", "method": {"name": "r²SCAN", "program": "dft", "known_error": "In our tests on 21 metals, its reflectance near 633 nm missed the measured one by 4 percentage points in the median, but by 19 to 28 in copper, TiN and AuAl₂, and in an earlier test by 38 in VN."}, "notes": ["The spectrum is that of independent particles, without local fields or spin–orbit coupling. The free electrons' damping isn't calculated, but taken as 0.1 eV. The transitions between bands are smeared by 0.1 eV, and their lifetimes, which would smooth peaks and dips, are left out.", "A reflectance is a flat surface's at normal incidence, and the colour is that of its mirror reflection in daylight. They and ε are means over polarisations. The film is free-standing and has that mean ε, and the sunlight is AM1.5G. The sphere is far smaller than the wavelength, and a value for a range is a mean over photon energy.", "r²SCAN puts the filled d bands of Ag and Au too high, so any transitions from them begin too low, in a true metal by some tenths of an eV.", "The lowest plasmon is taken as the first energy at which ε₁ rises through zero with an ε₂ under 2, or under 5 if that zero is sharp."], "structure": {"cell": {"a": 4.045, "b": 4.054, "c": 14.597}, "sites": [["Ag", "1a", 0, 0, 0], ["Ag", "1b", 0, 0.5, 0.4324], ["Ag", "1c", 0.5, 0, 0.1436], ["Ag", "1d", 0.5, 0.5, 0.5842], ["Au", "1a", 0, 0, 0.2886], ["Au", "1a", 0, 0, 0.5712], ["Au", "1b", 0, 0.5, 0.1428], ["Au", "1b", 0, 0.5, 0.8502], ["Au", "1c", 0.5, 0, 0.4334], ["Au", "1c", 0.5, 0, 0.8505], ["Au", "1d", 0.5, 0.5, 0.287], ["Au", "1d", 0.5, 0.5, 1.0002], ["Ga", "1a", 0, 0, 0.7369]], "relaxed_in": "r²SCAN", "starting_structure": "a calculated one from the Alexandria database"}, "values": {"unscreened_plasma_energy_of_free_electrons_eV": 5.56, "least_unscreened_plasma_energy_over_polarisations_eV": 4.92, "polarisation_of_plasmon_and_onset": "along b", "lowest_plasmon_eV": null, "interband_onset_eV": null, "reflectance_percent": {"450 nm": 53, "550 nm": 84, "633 nm": 88, "650 nm": 88}, "permittivity_at_633_nm": {"ε1": -18, "ε2": 5.7}, "interband_ε2": {"0.5 eV": 184, "0.75 eV": 73, "1 eV": 39, "1.25 eV": 25, "1.5 eV": 14, "2 eV": 4.9, "3 eV": 5.3, "5 eV": 4.5}, "plasmonic_quality_−ε1/ε2_at_633_nm": 3.2, "colour_CIELAB": {"L*": 93, "a*": -5, "b*": 23, "C*": 23}, "sunlight_absorbed_by_an_opaque_piece_percent": 19, "daylight_through_a_10_nm_film_percent": 49, "width_of_hyperbolic_range_eV": 0.0, "absorption_of_a_small_sphere_in_water_um2_per_um3": {"400 to 700 nm": 34, "700 to 1350 nm": 1.7}, "mean_interband_ε2_from_800_to_2500_nm": 55}, "ground_state": {"method": "r²SCAN", "program": "dft", "energy_above_hull_meV_per_atom": 53, "magnetic_order": "none"}, "notes_on_the_results": {"notes": ["The free electrons' plasma energy is 5.56 eV (5.8 along a, 5.9 along b and 4.9 along c). The plasmon is given for light polarised along b, where the crystal conducts best. That polarisation's ε₁ first rises through zero at 6.13 eV, but with an ε₂ of 3.4 that is too damped to count as a plasmon. With such a loss a zero counts only if its width is under a fifth of its energy, and this one's width is more than that energy. That polarisation has no plasmon up to 23 eV.", "Up to 8 eV, the mean ε₂ of the transitions between bands has a local peak of 6.5 at 3.6 eV. For light polarised along b, the ε₂ of the transitions between bands is already over 1 at 0.3 eV, the lowest energy that is looked at, so no onset is given.", "At 633 nm, depending on the polarisation, it reflects 87% along a, 86% along b and 89% along c, a contrast of 3 points.", "Between 0.5 and 5 eV, a small sphere of it in water absorbs with its most prominent peak at 2.70 eV, where its cross-section for each volume is 65 μm² per μm³ and ε is −4.3 + 3.6i for the polarisation that absorbs most. By 5 eV that cross-section has risen further, to 90. The sphere's plasmon needs ε₁ near −3.5 and a small ε₂.", "From 6.04 eV to 6.27 eV, ε₁ is negative for one polarisation and positive for another. But to count as hyperbolic it has to be larger in size than ε₂ in both, and no such range is 0.05 eV wide. Within that stretch it comes nearest at 6.16 eV, where ε is −0.08 + 3.3i along a, 0.01 + 3.4i along b and 0.09 + 3.6i along c."]}, "run_times": {"this_property": ["r²SCAN single point with independent-particle optics (13 atoms, 256 k-points, 128-point k-mesh for the optics, 195 bands, k·p interpolation between the k-points): 4.7 min on 4 vCPUs (Intel Xeon)."]}}